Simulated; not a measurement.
{"formula": "Ba8IrAu3", "space_group": "C222", "property": "Mössbauer parameters", "of": {"nucleus": "193Ir"}, "method": {"name": "r²SCAN", "program": "dft", "known_error": "These runs use's own PAW data, which differ from the ground state's."}, "notes": ["Spin–orbit coupling is left out, which can move the gradients at and beside Ir and Au. In our tests it moved some heavy elements' by next to nothing, and Bi's in Bi₂Se₃ by over half."], "structure": {"cell": {"a": 9.215, "b": 13.503, "c": 9.314}, "sites": [["Ba", "4g", 0, 0.2247, 0], ["Ba", "4h", 0, 0.2412, 0.5], ["Ba", "8l", 0.2323, 0.0074, 0.2335], ["Ir", "2a", 0, 0, 0], ["Au", "2d", 0, 0, 0.5], ["Au", "4k", 0.25, 0.25, 0.2515]], "relaxed_in": "r²SCAN", "starting_structure": "a calculated one from the Alexandria database"}, "values": {"sites": {"Ir": {"isomer_shift_mm_per_s": 3.13, "quadrupole_splitting_mm_per_s": -0.33, "Vzz_1e21_V_per_m2": -2.12, "asymmetry": 0.31, "Vzz_axis": "along c"}}}, "ground_state": {"method": "r²SCAN", "program": "dft", "energy_above_hull_meV_per_atom": 0, "magnetic_order": "none"}, "notes_on_the_results": {"notes": ["The parameters are for atoms at rest. Velocities are for the γ ray of 73 keV. The splitting has the sign of eQVzz, for the ground level's tabulated quadrupole moment Q of +751 mb (Stone, IAEA, INDC(NDS)-0833, 2021).", "By Löwdin's projections in the DFT code, Ir's d orbitals hold 8.34 electrons, and dxy + dx²−y² − (dxz + dyz)/2 − dz² is 0.00, with z along the axis of Vzz. These counts move charge from anions to cations, so they compare only between sites with like neighbours, and to about 0.03 electron. A positive imbalance makes Vzz more positive, but uneven p orbitals, which aren't counted, often outweigh it.", "The isomer shift is against Ir metal, from the density at the nucleus by a straight line that is fitted to the measured shifts of 7 sites. So few sites make the known error itself unsure, and five of them are complex ions, which we calculated in salts of our own choice."]}, "run_times": {"this_property": ["r²SCAN single point with electric field gradients (12 atoms, 384 k-points): 1.7 min on 4 vCPUs (Intel Xeon).", "r²SCAN single point with electric field gradients on a coarser k-mesh as a check (12 atoms, 180 k-points): 2.1 min on 4 vCPUs (Intel Xeon).", "r²SCAN single point (12 atoms, 180 k-points): 35 s on 16 vCPUs (AMD EPYC).", "Together these used 25 vCPU-minutes."]}}